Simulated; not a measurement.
{"formula": "BaPd(IO3)4", "space_group": "P1", "property": "spin–orbit splittings at the band edges", "method": {"name": "r²SCAN with spin–orbit coupling", "program": "dft", "known_error": "In our tests on 11 semiconductors with no atom heavier than tellurium, r²SCAN's split-off energies were typically 5% under the measured ones (in Carrier and Wei, arXiv:cond-mat/0403409), while its gaps are usually too narrow, and its spin splittings have had only one test against measurement (Sakano et al., arXiv:1205.3005)."}, "notes": ["The bands, and so the gap, were made self-consistent with spin–orbit coupling, with no atom moved.", "Coordinates of k are in the reciprocal axes of the conventional cell.", "The remaining notes are on the crystal's structure and ground state.", "In our tests on compounds of Rh, Ir, Pd, Pt or Au with oxygen or a halogen, the gap in r²SCAN was typically 30 to 50% narrower than HSE06's, which may itself be too wide."], "structure": {"cell": {"a": 5.835, "b": 7.374, "c": 8.109, "alpha": 105.35, "beta": 94.36, "gamma": 112.66}, "sites": [["Ba", "1a", 0.0008, 0.0003, 0.0003], ["Pd", "1a", 0.2191, 0.9977, 0.4747], ["I", "1a", 0.3011, 0.6928, 0.6898], ["I", "1a", 0.3075, 0.6432, 0.1739], ["I", "1a", 0.6111, 0.3441, 0.848], ["I", "1a", 0.6823, 0.308, 0.3425], ["O", "1a", 0.0326, 0.3955, 0.0943], ["O", "1a", 0.0801, 0.7809, 0.5928], ["O", "1a", 0.111, 0.7894, 0.2356], ["O", "1a", 0.1692, 0.697, 0.8862], ["O", "1a", 0.2919, 0.2109, 0.7066], ["O", "1a", 0.3401, 0.2131, 0.3528], ["O", "1a", 0.424, 0.6436, 0.3865], ["O", "1a", 0.483, 0.3109, 0.0417], ["O", "1a", 0.5765, 0.9396, 0.774], ["O", "1a", 0.6306, 0.6018, 0.8781], ["O", "1a", 0.688, 0.0639, 0.2283], ["O", "1a", 0.8121, 0.3393, 0.5637]], "relaxed_in": "r²SCAN", "starting_structure": "a measured one from the Crystallography Open Database"}, "values": {"r²SCAN_gap_without_the_coupling_eV": 2.35, "r²SCAN_gap_with_the_coupling_eV": 2.28, "valence_top_at": "near k = (−0.12, 0.1, 0.46)", "conduction_bottom_at": "near k = (0.12, 0.29, −0.33)", "valence_spin_splitting_meV": 13, "valence_spin_splitting_coefficient_α_eV_Å": 0.1, "conduction_spin_splitting_meV": 97}, "measured": ["Measured: band gap 1.97 eV (UV-vis diffuse reflectance)."], "ground_state": {"method": "r²SCAN", "program": "dft", "energy_above_hull_meV_per_atom": 0, "magnetic_order": "none"}, "notes_on_the_results": {"notes": ["Without the coupling, neither edge is a threefold level that lies clear of the other bands, so no split-off energy is given.", "Spins at the valence edge: the band's two branches lie 13 meV apart. The edge lies 0.144 Å⁻¹ from the zone-boundary point k = (0, 0, 0.5), where time reversal makes them meet, and 4.9 meV higher than the band there. Near that point they part by 2αk, with a linear coefficient α of 0.10 eV Å roughly along [0 1 0] and next to nothing across it. The spins keep mostly to one axis, roughly along [2 3 1]. Their component along it makes up 99% of their squared length, with each direction of k weighted by its splitting squared. Rashba's pattern makes up 14% of the spins' squared length, with the same weights.", "Spins at the conduction edge: the band's two branches lie 97 meV apart, with their spins roughly along [1 2 0]. The edge is a valley away from the k-points at which time reversal makes them meet, so it has no linear coefficient. Of such points the band comes nearest to the edge at the zone-boundary point k = (0.5, 0, −0.5), 29 meV higher, near which its branches part by 2αk, with α of 0.27 eV Å roughly along [0 1 3] and next to nothing across it."]}, "run_times": {"this_property": ["r²SCAN+SOC single point with band energies (18 atoms, 36 k-points, with a search for the band edges over many further k-points): 94 s on 16 vCPUs (Intel Xeon)."]}}